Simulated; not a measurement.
{"formula": "Cs3AsS4", "space_group": "Pnma", "property": "point defect", "of": {"defect": "Cs vacancy", "site": ["Cs", "4c", 0.1577, 0.25, 0.0938]}, "method": {"name": "r²SCAN+rVV10 supercell at one k-point, searched from several starting structures in PBEsol, corrected for its size, and set against HSE06's band edges", "program": "VASP 6.6.1, with our DFT code for the band edges and the permittivity, and pydefect 0.10.1 for the correction", "known_error": "This sort of defect wasn't checked systematically, but donors' levels deeper than 0.1 eV were 0.4 eV from measured ones on average, and anion vacancies' 0.6 eV, and localised holes were up to 0.8 eV too deep; formation energies were 0.5 eV off for Schottky and Frenkel pairs, nearly all in halides, and a like calculation of neutral oxygen vacancies was 0.8 eV off."}, "notes": ["The remaining notes are on the crystal's structure and ground state.", "The gap in r²SCAN+rVV10 is typically 20 to 30% too narrow, by our tests."], "caution": "Some of these results are doubtful; see the notes after them.", "values": {"host_band_gap_eV": 3.47, "stable_charges": [0, -1], "further_charges_may_be_stable": true, "transition_levels": [{"charges": "0/-1", "above_valence_band_eV": 1.09, "below_conduction_band_eV": 2.38, "kind": "hole localised at the defect"}], "formation_energy_with_fermi_level_at_valence_band_top_eV": {"0": 0.99, "-1": 2.08}, "formation_energy_with_fermi_level_in_mid_gap_eV": 0.34, "growth_for_these_energies": {"favours_the_defect": "most", "chemical_potentials_from_elements_at_0_K_eV": {"Cs": -2.75}, "in_equilibrium_with": ["solid Cs₂AsS₅ (structure by analogy)", "solid CsAsS₃ (structure by analogy)"]}, "opposite_growth": {"chemical_potentials_from_elements_at_0_K_eV": {"Cs": -1.53}, "in_equilibrium_with": ["solid Cs₃AsS₃ (structure by analogy)", "solid Cs₂S₂ (structure by analogy)"], "adds_to_formation_energy_eV": 1.22}, "unpaired_electrons": {"0": 1, "-1": 0}, "capture_of_a_carrier": {"charge_before": 0, "captures": "electron", "zero_phonon_line_eV": 2.38, "relaxation_energy_eV": 0.98, "mean_phonon_energy_meV": 28, "huang_rhys_factor": 34.4, "classical_barrier_to_nonradiative_capture_eV": 0.51, "emission_peak_if_radiative_eV": 1.4, "emission_width_at_300_K_eV": 0.55}}, "structure": {"cell": {"a": 9.691, "b": 11.579, "c": 9.68}, "sites": [["Cs", "4c", 0.1577, 0.25, 0.0938], ["Cs", "8d", 0.0373, 0.5391, 0.2956], ["As", "4c", 0.2255, 0.25, 0.522], ["S", "4c", 0.018, 0.25, 0.4343], ["S", "4c", 0.2129, 0.25, 0.746], ["S", "8d", 0.1682, 0.5948, 0.9551]], "relaxed_in": "r²SCAN+rVV10", "starting_structure": "a calculated one from the Alexandria database"}, "ground_state": {"method": "r²SCAN+rVV10", "program": "our DFT code", "energy_above_hull_meV_per_atom": 0, "magnetic_order": "none"}, "notes_on_the_results": {"notes": ["Charges from +1 to −1 were calculated, in a supercell of 64 atoms whose images lie 13.7 Å apart. There, at one mean-value k-point, away from Γ, VASP relaxed six defect structures with PBEsol, and then, with r²SCAN+rVV10, the best at each charge that the defect held. A relaxation stops, often at its first step in the second functional, once it is predicted to gain under 4 meV more in the first or 8 meV in the second, and that gain is counted. One that runs out of steps may have up to 50 meV left. The size correction (after Kumagai and Oba) uses a static permittivity of 6.5 to 8.5 by axis. Of two sites it is on the one that is lowest at a charge of −1, by 0.15 eV in PBEsol. Its other charges were started only there, and on another site its levels may differ.", "Aligned by the mean electrostatic potential, HSE06's valence-band top lies 0.44 eV below r²SCAN+rVV10's, and its conduction-band bottom 0.33 eV above r²SCAN+rVV10's, whose gap is 2.70 eV with the supercell's settings. Unless it is said below, a deep level stays put while those edges move, so its depth changes by that edge's shift.", "At the level (0/−1) the hole is localised on a pair of S that were 3.49 Å apart. Its energy is taken from the orbital that it empties, in the distorted cell with that orbital filled, since r²SCAN would spread it out, and moves with the valence-band top from r²SCAN to HSE06. It isn't known whether the defect can turn positive, since no starting structure put a second hole into the first one's distortion.", "At a charge of −1, its 5 nearest S (at first 3.41 to 3.66 Å away) move by up to 0.2 Å outwards, and its 2 nearest Cs (at first 4.05 Å away) move about 0.4 Å inwards. At a charge of 0 the defect has the localised hole. It is shared by two S, which close from 3.49 to 2.99 Å and hold 52% and 43% of its orbital.", "At a charge of 0 the defect can capture an electron from the conduction-band bottom, which frees 2.38 eV. The atoms then move, by 7.9 amu^½ Å in mass-weighted distance, and give 0.98 eV to phonons, so the emission peaks at 1.40 eV. Of that relaxation, 0.21 eV is the correction for the cell's size, mostly for the ions' polarisation beyond it. The motion and its forces are only those within the cell. By the forces that set off that motion, the phonons' mean energy is 28 meV, and so the Huang–Rhys factor is 34. That makes the band 0.39 eV wide at half its height in the cold, and 0.55 eV at 300 K. The two states' parabolas cross 0.51 eV up, which is the classical barrier to capture without light. Any error in HSE06's gap passes into these energies. Stiff modes rule the phonons' mean energy, so the Huang–Rhys factor is a lower bound. The electron is taken from its band's edge, though by this method it first traps itself in this crystal, by 0.60 eV, which would lower the zero-phonon line by as much. In our tests in GaN, this method's emission peaks were 0.15 to 0.9 eV too low.", "By this method a hole also traps itself in the perfect crystal, by 0.51 eV, so no more than the rest of its depth binds it to the defect.", "With the Fermi level less than 1.39 eV below the conduction-band bottom its energy is below zero, so it would form until it had pushed the Fermi level back.", "HSE06 often makes so wide a gap too narrow, by a few tenths of an eV or, in the widest, by over 2 eV, so levels may lie further from one edge or both than is given, and one just inside the true gap may be missed. The edges' error also passes into the formation energies of charged states, and of those with a shallow or localised carrier."]}, "run_times": {"this_property": ["Our DFT code, r²SCAN single point (32 atoms, 8 k-points): 21 s on 4 vCPUs (Intel Xeon).", "Our DFT code, r²SCAN single point (32 atoms, 36 k-points): 8 s on 16 vCPUs (AMD EPYC).", "Our DFT code, r²SCAN single point with band energies, 3 runs (32 atoms): from 9 s (3×3×3 k-mesh, bands at 4 k-points) to 41 s (8 k-points, bands at 46 k-points) on 16 vCPUs, summing to 64 s.", "Our DFT code, HSE06 single point (32 atoms, 4 k-points): 92 s on 32 vCPUs (Intel Xeon).", "Our DFT code, r²SCAN DFPT Γ-point phonons, permittivity and Born charges with their ground state (32 atoms, 3×3×3 k-mesh, further k-points of its own for the field's response): 3.9 min on 16 vCPUs (Intel Xeon).", "pydefect, finite-size charge corrections, 16 runs: 2 to 4 s each on 4 vCPUs, summing to 42 s.", "Its runs, timed or not, include those on the perfect crystal, and any on an element, but not those behind its hull of competing phases."]}}